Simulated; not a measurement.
{"formula": "KZnPuSe3", "space_group": "Cmcm", "property": "effective masses", "method": {"name": "r²SCAN+rVV10 without spin–orbit coupling or phonons, as the bare bands' conductivity masses, averaged over each edge's carriers at 300 K", "program": "The DFT code and BoltzTraP2 26.3.1", "known_error": "We have no test on magnets or on bands as narrow as its electrons', whose masses depend strongly on the functional, and whose real carriers often hop as small polarons."}, "notes": ["A carrier's mass is the harmonic mean over directions.", "The distance to the next band is the least at one k-point, among the states within 0.1 eV of the edge.", "A density-of-states mass is that of one band with both spins which would hold as many carriers.", "The moments are held in their order, which a real crystal may have lost at 300 K. Another order, even of nearly the same energy, can halve or double a heavy mass.", "Values are capped at 50 mₑ. A heavier mass is only rough, and the interpolation's noise can make it far too light.", "In reality an actinide's 5f bands are much changed by spin–orbit coupling and by correlation, which are left out, so the figures for any edge that is made of them are only a rough guide.", "Coordinates of k are in the reciprocal axes of the conventional cell.", "The remaining notes are on the crystal's structure and ground state.", "A partly filled 5f shell has several states in r²SCAN, and a calculation can end in one that is up to 0.1 eV per atom above the lowest, with another gap and another ranking of the magnetic orders.", "r²SCAN puts the filled 5f levels of plutonium too high and the empty ones too low, so the real gap may be much wider than r²SCAN's.", "r²SCAN+rVV10 can choose the wrong magnetic order, or give one to a crystal that really has none."], "caution": "Some of these results are doubtful; see the notes after them.", "values": {"electron_mass_mₑ": 4.2, "electron_masses_by_direction_mₑ": {"along c": 1.9, "along a": 5.3, "along b": "over 50"}, "electron_density_of_states_mass_mₑ": 4.6, "effective_density_of_conduction_states_at_300_K_per_cm3": 2.5e+20, "conduction_bottom_at": "zone-boundary point k = (0.5, 0.5, 0)", "distance_to_the_next_conduction_band_of_its_spin_eV": 0.07, "distance_to_the_conduction_bottom_of_the_other_spin_eV": 1.0, "hole_mass_mₑ": 1.1, "hole_masses_by_direction_mₑ": {"along c": 0.42, "along a": 2.3, "along b": "over 50"}, "hole_density_of_states_mass_mₑ": 1.3, "effective_density_of_valence_states_at_300_K_per_cm3": 3.9e+19, "valence_top_at": "Γ", "distance_to_the_next_valence_band_of_its_spin_eV": 0.09, "distance_to_the_valence_top_of_the_other_spin_eV": 1.26}, "structure": {"cell": {"a": 4.173, "b": 14.28, "c": 11.182}, "sites": [["K", "4c", 0, 0.2541, 0.25], ["Zn", "4c", 0, 0.5387, 0.25], ["Pu", "4a", 0, 0, 0], ["Se", "4c", 0, 0.9343, 0.25], ["Se", "8f", 0, 0.3684, 0.569]], "relaxed_in": "r²SCAN+rVV10", "starting_structure": "a calculated one from the Alexandria database"}, "ground_state": {"method": "r²SCAN+rVV10", "program": "dft", "energy_above_hull_meV_per_atom": 18, "magnetic_order": "ferromagnetic", "kind_of_order_is_decided_in_this_method": false}, "notes_on_the_results": {"notes": ["Electrons, whose edge lies at the zone-boundary point k = (0.5, 0.5, 0): 1.90 mₑ along c, 5.32 along a and over 400 along b, with a harmonic mean of 4.19. Their density-of-states mass, that of one band with both spins which would hold as many carriers as all their valleys do, is 4.62 mₑ. At the edge's own wavevector, the next band of its spin lies 0.16 eV higher. Among the states within 0.1 eV of the edge, that vertical distance falls to about 0.07 eV. The other spin's edge lies about 1.00 eV higher.", "Holes, whose edge lies at Γ: 0.42 mₑ along c, 2.33 along a and 57 along b, with a harmonic mean of 1.05. Their density-of-states mass, that of one band with both spins which would hold as many carriers as all their valleys do, is 1.34 mₑ. At the edge's own wavevector, the next band of its spin lies 0.18 eV lower. Among the states within 0.1 eV of the edge, that vertical distance falls to about 0.09 eV. The other spin's edge lies about 1.26 eV lower.", "The gap of these bands, 0.55 eV, is well under HSE06's, 2.04, so their edges may be other states than the real ones, or have other shapes.", "The remaining notes are on the crystal's structure and ground state.", "The ground state's moments on plutonium are the spins alone, without the orbital moments that spin–orbit coupling brings. The real moments on plutonium, and their order, may be quite different, or they may vanish.", "The magnetic order is undecided, since the lowest states are too close to rank with confidence."]}, "run_times": {"this_property": ["r²SCAN+rVV10 single point with band energies, 7 runs (12 atoms, 144 k-points, spin-polarised): from 98 s (bands at 1 k-point) to 5.0 min (bands at 320 k-points) on 16 vCPUs (Intel Xeon), summing to 19 min.", "BoltzTraP2, band interpolation and Boltzmann transport (12 atoms, 11 bands, 742 irreducible k-points): 16 s on 4 vCPUs (AMD EPYC).", "Together these used 5.1 vCPU-hours."]}}